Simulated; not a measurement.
{"material": "amorphous SiO₂/largely crystalline HfO₂ with an oxide layer of 50% Al and 50% Zr", "family": "dipole layers between amorphous silica and largely crystalline hafnia", "design": {"dopant": "Al", "codopant": "Zr", "share": 50}, "added_cations_1e14_per_cm2": {"Al": 3.63, "Zr": 3.63}, "method": "Learned potentials made this structure. NEP89 quenched the two films, and PET-MAD relaxed them, and then, with every mass set to 25 u, melted the middle of the stack at 5000 K, held it at 3200 K for 4.5 ps, cooled it to 1400 K in 9 ps and then to 100 K, and relaxed it. r²SCAN at 500 eV (PAW, Γ point, dipole correction) then relaxed it for up to 12 steps, towards 0.12 eV/Å. Atoms tagged 0 stayed where the potentials put them, and those tagged 2 moved as one body. The undoped stacks' and crystalline oxides' values were calculated beforehand in the DFT code, with the same PAW files. A threshold shift is the vacuum step of a blank, which is the same stack with a layer of HfO₂, less this stack's.", "check_against_measurements": "This method missed its check: for six elements, differences between mean shifts were 0.32 V off, where 0.25 was allowed and predicting no change gives 0.44. That supports a large change's direction, and not its size. The other quantities are unchecked. Measured with Al alone, in other stacks: +40 mV for each 10¹⁴/cm² (Suarez-Segovia et al., IEEE Electron Device Letters), and +0.12 V for 0.56 nm of its oxide (Zheng et al., IEEE Transactions on Electron Devices, 2022). No measured shift was compared for Zr.", "limits": "There is no silicon channel, gate metal or fixed charge, and the layer was put at the interface by hand. The potentials have no explicit long-range electrostatics. PET-MAD's energies favour large dipoles more than r²SCAN's do, so it probably exaggerates differences between layers. The slab's free faces can set its gap. The melt's height is fixed by an assumed volume for each oxide, which the added thickness mostly repeats.", "note": "This is one small glass. Its step scatters from glass to glass by 0.6 to 1.2 V, depending on the layer, so only the mean of many is a prediction. A state's shares are as the DFT code divides it among the atoms, and another division would give other shares.", "zero_of_the_shifts": "The blank only adds HfO₂ to HfO₂, which should shift nothing, yet its vacuum step lies 0.26 ± 0.05 V from that of the stack with no layer, for an unknown cause. So the zero of these shifts is unsure by about that much, and those from the blank were mostly more negative than the measured ones.", "threshold_shift_of_all_cells_V": {"mean": 0.092, "standard_error": 0.076, "cells": 128, "mean_from_the_stack_with_no_layer": 0.357}, "r2SCAN": {"vacuum_step_hafnia_less_silica_eV": -1.809, "slab_gap_eV": 4.363, "highest_filled_state_shares": {"Si": 0.01, "O": 0.95, "Hf": 0.02, "Zr": 0.02, "Al": 0.01}, "lowest_empty_state_shares": {"Si": 0.01, "O": 0.32, "Hf": 0.12, "Zr": 0.56, "Al": 0.01}, "threshold_shift_V": 0.33, "largest_force_left_eV_per_angstrom": 0.518, "dopants": {"Al": {"effective_coordination_number": 4.06, "oxygen_bond_angstrom": 1.804, "share_of_its_oxygens_on_Si": 0.41, "share_of_its_oxygens_on_Hf": 0.65}, "Zr": {"effective_coordination_number": 5.03, "oxygen_bond_angstrom": 2.072, "share_of_its_oxygens_on_Si": 0.59, "share_of_its_oxygens_on_Hf": 0.35}}, "Si_O_Si_bridges": 41, "oxygens_on_one_Si": 15, "O_O_bonds": 0}, "structure_from_the_learned_potentials": {"cell_angstrom": [10.5, 10.5, 29.0], "elements": "Si O Si O O O O O O Si O O Si O O O Si O O O Si O O O Si O O O O O Si O Si Si Si Si Si Si O O O O O Si Si O O O Si O O Si O Si Si O O Si O Si O O O O Si O O O O O Si O O Hf O O O O O O O O Hf Hf O Hf O O Hf O O O O O O O O O Hf Hf Hf Hf Hf Hf Hf O Hf O O O O O Hf Hf Hf Hf O O O Hf O O O Hf O O O Hf O O O O O Hf Hf O O O O Hf O Hf O O O Zr O O O O O Al Zr Zr Zr O Al O O O O O Al Al O O", "tags": "0010100110000100011111110000010100001110001101101101011001100100011011102112212211121121212121122212121112211112112122112222112222121221121212211111111111111111111111", "positions_angstrom": [[4.132, 8.754, 6.077], [2.688, 8.373, 5.375], [3.032, 8.243, 14.004], [7.721, 10.191, 6.438], [7.902, 8.167, 12.764], [3.812, 10.216, 6.685], [1.936, 1.716, 6.196], [3.799, 2.918, 10.301], [5.952, 7.24, 11.541], [5.612, 3.394, 6.789], [0.353, 2.418, 8.285], [10.269, 0.332, 6.792], [8.254, 7.881, 8.613], [9.391, 3.11, 10.438], [8.756, 3.938, 8.048], [3.432, 5.638, 8.495], [9.342, 2.672, 8.879], [1.57, 1.553, 10.9], [3.987, 9.073, 12.927], [6.373, 2.507, 10.634], [4.753, 6.284, 11.101], [5.399, 5.039, 10.288], [7.806, 2.122, 12.798], [1.388, 6.677, 10.256], [0.407, 1.832, 6.747], [3.043, 1.366, 8.465], [9.001, 9.326, 8.595], [4.945, 4.82, 6.366], [0.233, 7.231, 5.697], [10.488, 1.613, 16.09], [9.237, 6.753, 6.135], [3.757, 7.257, 10.233], [8.638, 3.799, 6.421], [2.546, 6.866, 9.12], [3.883, 5.871, 6.94], [1.753, 7.31, 6.223], [0.997, 6.85, 11.863], [6.332, 2.046, 12.187], [3.708, 0.223, 10.734], [9.83, 2.774, 5.92], [2.514, 5.866, 6.045], [5.71, 3.415, 8.393], [0.404, 2.638, 13.079], [2.664, 3.749, 15.752], [7.04, 8.724, 6.219], [5.822, 4.667, 14.564], [7.179, 2.097, 15.98], [8.46, 1.379, 8.401], [5.29, 3.484, 9.926], [0.173, 0.249, 13.1], [4.424, 7.41, 6.965], [7.548, 7.068, 11.616], [5.634, 8.903, 5.415], [4.623, 4.361, 13.515], [1.222, 1.357, 12.481], [9.16, 6.843, 7.758], [8.917, 5.226, 5.708], [2.994, 1.534, 10.06], [8.093, 7.394, 10.118], [3.354, 1.25, 6.896], [6.888, 8.104, 7.741], [10.444, 8.068, 11.959], [7.098, 3.296, 6.124], [4.581, 2.198, 6.385], [8.854, 0.055, 7.551], [2.807, 0.957, 13.116], [5.635, 0.571, 12.402], [1.863, 7.658, 7.842], [8.042, 5.578, 12.04], [4.214, 5.54, 12.465], [4.119, 0.029, 12.282], [8.114, 7.74, 5.472], [9.145, 1.606, 23.57], [6.858, 1.733, 18.381], [7.907, 5.467, 19.96], [6.336, 1.604, 23.621], [9.146, 5.109, 23.568], [5.249, 8.634, 19.551], [1.406, 3.355, 21.809], [3.902, 8.605, 23.572], [2.712, 10.374, 17.909], [8.023, 10.428, 17.944], [1.542, 5.117, 18.096], [10.44, 10.353, 23.197], [0.241, 10.126, 17.909], [4.008, 3.274, 19.481], [3.896, 1.611, 23.566], [5.218, 5.103, 19.745], [7.774, 1.606, 22.098], [5.31, 1.575, 19.705], [3.937, 6.854, 21.612], [5.558, 3.335, 18.005], [9.152, 8.607, 23.571], [0.048, 8.579, 19.849], [2.724, 5.223, 19.86], [3.893, 5.109, 23.572], [6.335, 5.104, 23.622], [3.931, 3.362, 21.612], [9.463, 6.805, 19.506], [5.19, 6.855, 23.197], [6.768, 8.753, 18.251], [2.525, 5.106, 22.096], [1.254, 1.441, 17.646], [9.409, 10.375, 19.47], [6.757, 4.96, 18.371], [6.656, 3.356, 21.808], [10.443, 6.855, 23.193], [8.222, 7.173, 17.863], [6.83, 8.56, 16.09], [2.314, 3.164, 18.307], [2.846, 1.513, 20.038], [9.182, 3.354, 21.614], [4.185, 6.83, 19.531], [8.046, 7.005, 15.9], [7.773, 5.106, 22.097], [4.076, 10.45, 19.446], [9.185, 10.354, 21.613], [1.087, 5.106, 23.619], [9.616, 7.664, 15.01], [1.473, 8.614, 18.39], [1.086, 1.604, 23.625], [6.342, 8.607, 23.623], [6.66, 10.354, 21.805], [5.186, 3.356, 23.195], [8.01, 8.649, 19.91], [2.331, 9.453, 14.894], [6.661, 6.857, 21.811], [5.193, 10.354, 23.196], [1.41, 10.356, 21.809], [3.936, 10.352, 21.614], [2.767, 8.6, 19.951], [9.186, 6.857, 21.611], [2.66, 2.047, 15.912], [2.529, 8.607, 22.097], [2.522, 1.606, 22.098], [8.038, 1.45, 20.036], [3.605, 4.78, 16.672], [1.412, 6.857, 21.803], [2.928, 7.012, 17.83], [10.436, 3.354, 23.198], [10.395, 4.769, 19.309], [7.778, 8.606, 22.098], [1.093, 8.604, 23.62], [8.107, 3.381, 18.492], [0.419, 6.877, 18.007], [6.568, 0.127, 15.634], [3.863, 7.311, 15.043], [5.626, 10.492, 17.669], [10.428, 1.809, 19.202], [8.786, 3.753, 14.355], [5.171, 3.014, 12.803], [7.224, 3.8, 15.232], [9.421, 1.751, 14.463], [9.368, 4.095, 12.217], [9.547, 8.946, 13.48], [1.216, 4.319, 16.234], [9.449, 3.244, 19.69], [2.089, 7.323, 13.029], [3.212, 3.983, 14.25], [4.815, 0.389, 14.957], [0.342, 5.413, 12.242], [5.502, 6.719, 17.69], [4.098, 6.479, 16.529], [3.093, 0.571, 14.952], [8.354, 10.46, 14.541], [7.525, 5.114, 16.397]]}, "structure_after_r2SCAN": {"cell_angstrom": [10.5, 10.5, 29.0], "elements": "Si O Si O O O O O O Si O O Si O O O Si O O O Si O O O Si O O O O O Si O Si Si Si Si Si Si O O O O O Si Si O O O Si O O Si O Si Si O O Si O Si O O O O Si O O O O O Si O O Hf O O O O O O O O Hf Hf O Hf O O Hf O O O O O O O O O Hf Hf Hf Hf Hf Hf Hf O Hf O O O O O Hf Hf Hf Hf O O O Hf O O O Hf O O O Hf O O O O O Hf Hf O O O O Hf O Hf O O O Zr O O O O O Al Zr Zr Zr O Al O O O O O Al Al O O", "tags": "0010100110000100011111110000010100001110001101101101011001100100011011102112212211121121212121122212121112211112112122112222112222121221121212211111111111111111111111", "positions_angstrom": [[4.132, 8.754, 6.077], [2.688, 8.373, 5.375], [2.873, 8.426, 13.701], [7.721, 10.191, 6.438], [7.963, 7.877, 12.948], [3.812, 10.216, 6.685], [1.936, 1.716, 6.196], [3.72, 3.213, 10.145], [5.89, 7.402, 11.56], [5.612, 3.394, 6.789], [0.353, 2.418, 8.285], [10.269, 0.332, 6.792], [8.254, 7.881, 8.613], [9.366, 3.075, 10.423], [8.756, 3.938, 8.048], [3.432, 5.638, 8.495], [9.342, 2.672, 8.879], [1.591, 1.706, 10.791], [3.748, 9.302, 12.647], [6.298, 2.612, 10.547], [4.75, 6.445, 10.953], [5.497, 5.232, 10.156], [7.712, 2.478, 12.697], [1.366, 6.645, 10.19], [0.407, 1.832, 6.747], [3.043, 1.366, 8.465], [9.001, 9.326, 8.595], [4.945, 4.82, 6.366], [0.233, 7.231, 5.697], [10.408, 1.975, 15.821], [9.237, 6.753, 6.135], [3.751, 7.415, 10.112], [8.638, 3.799, 6.421], [2.546, 6.866, 9.12], [3.883, 5.871, 6.94], [1.753, 7.31, 6.223], [0.822, 7.02, 11.673], [6.28, 2.184, 12.077], [3.933, 0.738, 10.993], [9.83, 2.774, 5.92], [2.514, 5.866, 6.045], [5.71, 3.415, 8.393], [0.355, 2.858, 12.91], [2.481, 3.976, 15.352], [7.04, 8.724, 6.219], [5.657, 4.805, 14.205], [7.057, 2.299, 15.424], [8.46, 1.379, 8.401], [5.254, 3.664, 9.868], [0.13, 0.474, 12.913], [4.424, 7.41, 6.965], [7.458, 7.036, 11.604], [5.634, 8.903, 5.415], [4.452, 4.444, 13.203], [1.21, 1.582, 12.358], [9.16, 6.843, 7.758], [8.917, 5.226, 5.708], [3.064, 1.727, 10.051], [8.05, 7.434, 10.144], [3.354, 1.25, 6.896], [6.888, 8.104, 7.741], [10.335, 8.308, 11.626], [7.098, 3.296, 6.124], [4.581, 2.198, 6.385], [8.854, 0.055, 7.551], [2.613, 1.196, 13.161], [5.828, 0.667, 12.574], [1.863, 7.658, 7.842], [7.749, 5.489, 11.914], [4.054, 5.613, 12.161], [4.09, 0.382, 12.614], [8.114, 7.74, 5.472], [8.963, 1.962, 22.876], [6.706, 2.056, 17.682], [7.782, 5.761, 19.314], [6.154, 1.959, 22.927], [8.964, 5.464, 22.874], [5.118, 8.999, 18.876], [1.224, 3.71, 21.115], [3.719, 8.96, 22.878], [2.7, 10.681, 16.997], [7.929, 10.718, 17.257], [1.381, 5.543, 17.498], [10.258, 10.708, 22.503], [0.223, 10.559, 17.441], [3.945, 3.729, 18.786], [3.714, 1.966, 22.872], [5.093, 5.45, 19.092], [7.591, 1.961, 21.404], [5.072, 1.956, 18.988], [3.755, 7.21, 20.918], [5.487, 3.714, 17.318], [8.97, 8.962, 22.877], [-0.113, 8.899, 19.173], [2.59, 5.674, 19.238], [3.711, 5.464, 22.878], [6.153, 5.46, 22.928], [3.749, 3.717, 20.918], [9.275, 7.192, 18.809], [5.008, 7.211, 22.503], [6.657, 9.082, 17.568], [2.343, 5.462, 21.402], [1.228, 1.859, 17.4], [9.24, 10.729, 18.832], [6.686, 5.339, 17.701], [6.474, 3.711, 21.114], [10.261, 7.211, 22.499], [7.991, 7.464, 17.203], [6.672, 8.897, 15.436], [2.104, 3.642, 17.93], [2.543, 1.668, 19.225], [9.0, 3.71, 20.92], [4.047, 7.202, 18.876], [7.904, 7.348, 15.092], [7.591, 5.461, 21.403], [3.967, 10.772, 18.716], [9.003, 10.709, 20.919], [0.904, 5.461, 22.925], [9.681, 8.15, 14.91], [1.301, 8.926, 17.676], [0.904, 1.96, 22.931], [6.16, 8.962, 22.929], [6.477, 10.71, 21.111], [5.004, 3.711, 22.501], [7.855, 8.985, 19.245], [2.086, 9.467, 14.723], [6.479, 7.212, 21.117], [5.011, 10.709, 22.502], [1.227, 10.711, 21.115], [3.754, 10.708, 20.92], [2.612, 8.988, 19.221], [9.004, 7.212, 20.917], [2.555, 2.346, 15.692], [2.346, 8.962, 21.404], [2.34, 1.961, 21.404], [7.764, 1.715, 19.352], [3.44, 5.015, 16.255], [1.23, 7.213, 21.109], [2.778, 7.325, 17.185], [10.254, 3.71, 22.504], [10.243, 5.191, 18.705], [7.596, 8.961, 21.405], [0.911, 8.959, 22.926], [8.0, 3.702, 17.81], [0.234, 7.244, 17.329], [6.405, 0.371, 14.865], [3.867, 7.47, 14.527], [5.498, 10.837, 16.977], [10.218, 2.195, 18.758], [8.844, 3.987, 14.15], [4.978, 3.011, 12.63], [7.164, 4.039, 14.747], [9.377, 1.962, 14.237], [9.28, 4.209, 12.078], [9.651, 9.191, 13.245], [1.05, 4.63, 15.726], [9.297, 3.695, 19.046], [1.872, 7.486, 12.835], [3.009, 4.132, 13.854], [4.443, 0.465, 14.422], [0.047, 5.698, 12.139], [5.36, 7.024, 17.096], [3.994, 6.674, 15.999], [2.828, 0.573, 15.16], [8.298, 10.634, 14.052], [7.454, 5.482, 15.758]]}, "run_times": ["melt and quench of 2 cells with the learned potential PET-MAD, 64 runs (166 atoms): 2,160 to 4,729 s each on 4 vCPUs (Intel Xeon).", "r²SCAN relaxation, 128 runs (166 atoms): 83 to 837 s each on 16 vCPUs (AMD EPYC, Intel Xeon).", "HSE06 single point, 4 runs (166 atoms): 379 to 714 s each on 16 vCPUs (AMD EPYC, Intel Xeon)."]}